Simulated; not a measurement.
{"kind": "the pinning of a ferroelectric domain wall by a point defect", "material": "PbTiO₃", "phase": "the tetragonal perovskite (P4mm), whose non-polar parent is cubic", "condition": "a bulk crystal with a and b held at SrTiO₃'s measured lattice constant (doi:10.1007/s002690000103) and c relaxed, as in an epitaxial film", "wall": "180° wall on (110)", "defect": "Sr in place of Pb, neutral", "site": "at (0, 0, 0) of the non-polar parent's cell", "method": "Plane-wave PAW DFT at 0 K, with no applied field and no zero-point energy, in our DFT code, whose builds are named with the runs below. The main method is r²SCAN+rVV10, on whose forces the structures were relaxed. The periodic cell has 220 sites and two walls, and is 30 Å long. Its vectors are held at the clean cell's, midway through a step. The defect repeats every 9.9 Å along the wall, one to 91 Å², and every energy is for that area. One wall was put at 4 places, 2.8 Å apart. At each, the defect began on its own site, wherever the switching had carried that, and its diffusion wasn't searched. Deep in a domain the defect lies 9.7 Å or more from either wall. Each time DFT relaxed it, the learned potential PET-MAD then relaxed 11 shaken copies, and DFT tried the lowest other forms that it found, and those from the wall's other places, if any. A wall's stated distance leaves out any slide or lean of under a fifth of a step. At its lowest place, the host's moves and any empty site count from a clean cell whose wall lies only about there, which can shift them by 0.1 Å or more. A climbing elastic band joins each place to the next. It began on the clean wall's path, and on another too where PET-MAD found a lower one from other orders of the moving rows. The values in r²SCAN, PBEsol, LDA and HSE06 are single points on the main method's structures, which tend to agree better than separate relaxations would. In one test such points' barriers in the LDA and HSE06 changed by 15 mJ/m² with the cell's length, or about a fifth of a typical 180° wall's. VASP 6.6.1 repeated the main method's points, with its own PAW potentials at 600 eV. Our DFT code's energies are on a shifted 2×2×1 k-mesh, at a cutoff of 540 eV (510 in HSE06). Its search for lower electronic states was on for each of those points, which were closed shells, without spin.", "numerical_checks": "For 55 cases in AlN, GaN and ZnO, a cell of 1.5 or 2 times the area, with longer columns, changed 54 bindings by 0.012 eV on average (7% of their mean size, and 0.15 eV at most, though some under 0.04 eV rose by half or more), and one by 0.22 eV, or 46% (GaN's N vacancy with a charge of +3, which took another form in the wider cell). But the barrier through the defect, less the clean wall's, fell in 46 of the 47 that have one, on average by about 100% of its mean size, and in nine enough to change its sign. For three defects in PbTiO₃, at 2.25 times the area, those two changes were 27% and 87%. For six at HfO₂'s Pbca wall, at twice the area, they were 7% and 104%, and for a charged vacancy the second changed sign. At another of HfO₂'s (010) walls three bindings fell by 8 to 38%, most for a charged vacancy that had held the wall partway through a step. So barriers, and such bindings, hold only for the cell that is named. Other walls of fluorites, and the niobates, hadn't been compared so. In 16 cases VASP's bindings on the same structures differed by 4% on average. Three times as many shaken copies changed none of 15 defects in AlN, HfO₂ and PbTiO₃ by over 1 meV, but shakes can miss a lower form altogether. Only fluorites can have had such starts, and the method says if they did. ", "series": ["The 180° wall on (110), in PbTiO₃, a bulk crystal with a and b held at SrTiO₃'s measured lattice constant (doi:10.1007/s002690000103) and c relaxed, as in an epitaxial film, with a defect at (0, 0, 0) of the non-polar parent's cell, in a supercell of 220 sites, changing the defect"], "lab_check": "No measured barrier or binding energy was found, nor any directly measured wall energy, so those are unchecked. The check on walls' widths was missed. In the main method PbTiO₃'s 90° wall has a width 2ξ of 3.5 Å, against 10 to 15 Å imaged at room temperature (65 to 77% less), and its energy of 70 mJ/m² is 40% above an estimate from those images (both as quoted in arXiv:cond-mat/0109257). Its 180° wall on SrTiO₃'s lattice goes from −90% to +90% in 1.4 cells, against 2 to 3 (arXiv:2209.01912). BaTiO₃'s 90° wall couldn't be compared, since its unstrained tetragonal phase is unstable at 0 K. PbTiO₃'s c/a is 1.086 in the main method and 1.167 in plain r²SCAN, against 1.064 at room temperature (2 and 10% more; doi:10.1107/S2052520616005114). Fe paired with an oxygen vacancy pins walls more than Nb does, as the hardening of PZT suggests (PMC5458888).", "frame": "The wall lies in the xy plane, with the domain A above it and B below, and a step moves it upwards, so that B grows. From the non-polar parent, A's cations are shifted against its anions towards +x, and B's towards −x, and at a 90° wall both towards +z as well. A row is a line of atoms along x.", "meanings": "The binding energy is how far the lowest of the wall's places lies below the defect deep in the domain that it prefers. It's about zero or negative for a defect that repels the wall. The highest climb is the largest rise from any place to a later one as the wall passes, where steps beyond those calculated are taken to have the clean barrier.", "binding_energy_eV": {"r²SCAN+rVV10": 0.096, "r²SCAN": 0.096, "PBEsol": 0.077, "LDA": 0.083, "HSE06": 0.102, "r²SCAN+rVV10 in VASP": 0.093}, "energy_deep_in_B_less_that_deep_in_A_eV": {"r²SCAN+rVV10": 0.0, "r²SCAN": 0.0, "PBEsol": 0.0, "LDA": -0.001, "HSE06": 0.0, "r²SCAN+rVV10 in VASP": 0.0}, "clean_wall's_barrier_eV": {"r²SCAN+rVV10": 0.339, "r²SCAN": 0.353, "PBEsol": 0.33, "LDA": 0.373, "HSE06": 0.432, "r²SCAN+rVV10 in VASP": 0.341}, "barrier_of_the_step_through_the_defect_upwards_and_downwards_eV": {"r²SCAN+rVV10": [0.295, 0.293], "r²SCAN": [0.306, 0.305], "PBEsol": [0.285, 0.284], "LDA": [0.309, 0.311], "HSE06": [0.374, 0.373], "r²SCAN+rVV10 in VASP": [0.301, 0.298]}, "highest_climb_to_pass_the_defect_upwards_and_downwards_eV": {"r²SCAN+rVV10": [0.435, 0.435], "r²SCAN": [0.45, 0.45], "PBEsol": [0.407, 0.407], "LDA": [0.456, 0.457], "HSE06": [0.534, 0.534], "r²SCAN+rVV10 in VASP": [0.434, 0.434]}, "agreement": "The methods agree on the sign of the defect's binding energy to the wall, and span 25% of the largest value. The methods agree on the sign of the barrier of the step through the defect, as the mean of its two directions, less the clean wall's, and span 29% of the largest value. The methods agree on the sign of the highest climb to pass the defect, in the harder direction, less the clean wall's barrier, and span 25% of the largest value.", "as_the_wall_passes": {"states": ["defect deep in A", "wall 4.1 Å below the defect", "top of band 1", "wall 1.4 Å below the defect", "top of band 2", "wall 1.4 Å above the defect", "top of band 3", "wall 4.1 Å above the defect", "defect deep in B"], "energies_eV": {"r²SCAN+rVV10": [0.0, -0.004, 0.278, -0.096, 0.199, -0.094, 0.278, -0.004, 0.0], "r²SCAN": [0.0, -0.003, 0.292, -0.096, 0.21, -0.095, 0.292, -0.003, 0.0], "PBEsol": [0.0, -0.001, 0.279, -0.077, 0.208, -0.076, 0.279, -0.001, 0.0], "LDA": [0.0, -0.001, 0.318, -0.082, 0.227, -0.084, 0.317, -0.001, -0.001], "HSE06": [0.0, -0.002, 0.364, -0.102, 0.272, -0.101, 0.364, -0.003, 0.0], "r²SCAN+rVV10 in VASP": [0.0, -0.004, 0.281, -0.093, 0.208, -0.09, 0.281, -0.004, 0.0]}}, "in_r²SCAN+rVV10": {"clean_wall_energy_mJ_per_m2": 163, "single_domain": {"lattice_Å": {"a": 3.905, "c": 4.133}, "tensile_stress_GPa": {"a": 1.4, "c": 0.0}, "change_of_polarisation_as_the_wall_passes_by_Berry_phases_µC_per_cm2": 180.6}, "deep_in_A": {"Sr in place of Pb": {"distances_to_the_nearest_counter_ions_Å": [2.63, 2.64, 2.64, 2.64, 2.71, 2.71], "Bader_charge": 1.64}, "furthest_move_of_a_host_atom": "O, by 0.07 Å"}, "deep_in_B": {"Sr in place of Pb": {"distances_to_the_nearest_counter_ions_Å": [2.63, 2.63, 2.64, 2.64, 2.71, 2.71], "Bader_charge": 1.64}, "furthest_move_of_a_host_atom": "O, by 0.07 Å"}, "at_the_lowest_of_the_wall's_places": {"Sr in place of Pb": {"distances_to_the_nearest_counter_ions_Å": [2.69, 2.69, 2.71, 2.72, 2.73, 2.73], "Bader_charge": 1.64}, "furthest_move_of_a_host_atom": "O, by 0.10 Å"}}, "from_the_last_filled_level_to_the_first_empty_one_on_the_k-mesh_deep_in_A_deep_in_B_and_at_the_lowest_place_eV": {"r²SCAN+rVV10": [2.22, 2.22, 2.2], "HSE06": [3.09, 3.09, 3.07], "with_the_walls_and_no_defect": {"r²SCAN+rVV10": 2.2, "HSE06": 3.07}}, "structure_in_r²SCAN+rVV10": {"about": "The atoms within 3.9 Å of the defect at the lowest of the wall's places, in Å from it.", "atoms": ["Sr 0.000 0.000 0.000", "O 1.837 1.383 1.397", "O 1.838 -1.383 1.400", "O 0.011 0.001 -2.708", "O -0.212 0.001 2.708", "O -0.184 -2.719 0.041", "O -0.184 2.724 0.041", "O 1.984 -1.374 -1.361", "O 1.985 1.382 -1.366", "O -2.110 -1.350 -1.341", "O -2.109 1.358 -1.344", "O -2.281 1.364 1.381", "O -2.282 -1.361 1.382", "Ti 1.806 -0.001 -2.720", "Ti -1.982 2.768 -0.003", "Ti -1.982 -2.768 -0.002", "Ti -1.988 0.001 2.773", "Ti 2.131 0.001 2.734", "Ti 2.142 -2.734 0.003", "Ti 2.142 2.735 0.003", "Ti -2.325 -0.001 -2.738"]}, "run_times": ["r²SCAN+rVV10 relaxation of the unit cell in our DFT code, with starts or steps proposed by the learned potential PET-MAD, and its Berry phases, 2 runs (5 atoms): 31 to 37 s each on 8 vCPUs (AMD EPYC).", "r²SCAN+rVV10 relaxations and elastic bands of a clean wall in our DFT code, with starts or steps proposed by the learned potential PET-MAD (55 atoms): 868 s on 8 vCPUs (AMD EPYC).", "r²SCAN+rVV10 single points in our DFT code, with a search for lower electronic states (55 atoms): 294 s on 8 vCPUs (AMD EPYC).", "r²SCAN+rVV10 relaxations and elastic bands of the clean wall in the defect's cell, in our DFT code, with starts or steps proposed by the learned potential PET-MAD (220 atoms): 3,392 s on 32 vCPUs (AMD EPYC).", "r²SCAN+rVV10 relaxations of the defect with the wall at one place, in our DFT code, with starts or steps proposed by the learned potential PET-MAD, 6 runs (220 atoms): 261 to 1,838 s each on 16 vCPUs (AMD EPYC, Intel Xeon).", "r²SCAN+rVV10 relaxations in our DFT code, where the defect's forms at the wall's places differed, from each other's: 11 s on 16 vCPUs (Intel Xeon).", "r²SCAN+rVV10 elastic bands of one step of the wall, in our DFT code, with starts or steps proposed by the learned potential PET-MAD, 3 runs (220 atoms): 1,811 to 5,977 s each on 16 vCPUs (AMD EPYC, Intel Xeon).", "r²SCAN+rVV10 single points in our DFT code, with a search for lower electronic states, 2 runs (220 atoms): 1,422 to 3,016 s each on 16 vCPUs (AMD EPYC, Intel Xeon 6975P-C).", "r²SCAN single points in our DFT code, with a search for lower electronic states, 2 runs (220 atoms): 1,120 to 3,727 s each on 16 vCPUs (AMD EPYC, AMD EPYC 9755).", "PBEsol single points in our DFT code, with a search for lower electronic states, 2 runs (220 atoms): 250 to 761 s each on 16 vCPUs (AMD EPYC, Intel Xeon 6975P-C).", "LDA single points in our DFT code, with a search for lower electronic states, 2 runs (220 atoms): 229 to 873 s each on 16 vCPUs (AMD EPYC, AMD EPYC 9755).", "HSE06 single points in our DFT code, with a search for lower electronic states (220 atoms): 3,948 s on 32 vCPUs (AMD EPYC).", "HSE06 single points in our DFT code, with a search for lower electronic states (220 atoms): 274 s on one H100."]}